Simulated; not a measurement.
{"formula": "Li2MgSbS4", "space_group": "Imma", "property": "electric field gradients and quadrupole couplings", "method": {"name": "r²SCAN", "program": "dft", "known_error": "In our tests on 74 crystals, 83 quadrupole couplings of various elements lay typically 10% from the measured ones, and within 25% four times in five, though small ones can be far off."}, "notes": ["The gradients are for atoms at rest. Vzz is the tensor's principal value of largest size. A coupling is the size of eQVzz/h, for the isotope's tabulated quadrupole moment Q (Stone, IAEA, INDC(NDS)-0833, 2021). A site's number counts its element's sites in the structure's order.", "Spin–orbit coupling is left out, which can move the gradients at and beside Sb. In our tests it moved some heavy elements' by next to nothing, and Bi's in Bi₂Se₃ by over half."], "caution": "Some of these results are doubtful; see the notes after them.", "values": {"sites": {"Li1": {"Vzz_1e21_V_per_m2": 0.05, "asymmetry": 0.24, "isotope": "7Li", "quadrupole_coupling_size_MHz": 0.048, "highest_NQR_line_MHz": 0.024}, "Li2": {"Vzz_1e21_V_per_m2": -0.01}, "Mg": {"Vzz_1e21_V_per_m2": 0.38, "asymmetry": 0.25, "isotope": "25Mg", "quadrupole_coupling_size_MHz": 1.84, "highest_NQR_line_MHz": 0.545}, "Sb": {"Vzz_1e21_V_per_m2": -8.91, "asymmetry": 0.33, "Vzz_axis": "along c (towards a neighbouring S)", "isotope": "121Sb", "quadrupole_coupling_size_MHz": 117, "highest_NQR_line_MHz": 34.4}, "S1": {"Vzz_1e21_V_per_m2": -10.1, "asymmetry": 0.16, "isotope": "33S", "quadrupole_coupling_size_MHz": 16.9, "highest_NQR_line_MHz": 8.47}, "S2": {"Vzz_1e21_V_per_m2": 12.1, "asymmetry": 0.05, "isotope": "33S", "quadrupole_coupling_size_MHz": 20.3, "highest_NQR_line_MHz": 10.1}}}, "structure": {"cell": {"a": 7.426, "b": 7.47, "c": 10.552}, "sites": [["Li", "4a", 0, 0, 0], ["Li", "4c", 0.25, 0.25, 0.25], ["Mg", "4b", 0, 0, 0.5], ["Sb", "4d", 0.25, 0.25, 0.75], ["S", "8h", 0, 0.0025, 0.2528], ["S", "8i", 0.2441, 0.25, 0.5049]], "relaxed_in": "r²SCAN", "starting_structure": "a calculated one from the Alexandria database"}, "ground_state": {"method": "r²SCAN", "program": "dft", "energy_above_hull_meV_per_atom": 51, "magnetic_order": "none"}, "notes_on_the_results": {"notes": ["By Löwdin's projections, Sb's p orbital along the axis of Vzz holds 0.81 electrons, and the two across it 0.77 each on average. These counts move charge from anions to cations, so they compare only between sites with like neighbours, and to about 0.03 electron. In our tests an imbalance of under 0.2 electron followed the gradient poorly.", "At Li1, Li2, Mg, S1 and S2, a coarser mesh of k-points may change the gradient by up to a quarter, or by 0.04 × 10²¹ V/m² where it is small.", "At Li2 the asymmetry comes out as 0.26, and 7Li's coupling and highest NQR line as 0.0073 and 0.0037 MHz. Only Vzz is given as a value, and it shows only that the gradient is near zero, since in a metal so small a one may be mostly the k-mesh's noise."]}, "run_times": {"this_property": ["r²SCAN single point with electric field gradients, 2 runs (16 atoms): 9 s (300 k-points) and 12 s (9×9×9 k-mesh) on 16 vCPUs (Intel Xeon).", "r²SCAN single point (16 atoms, 300 k-points): 12 s on 16 vCPUs (Intel Xeon).", "Together these used 8.8 vCPU-minutes."]}}